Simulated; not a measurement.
{"formula": "La2NHTe", "space_group": "I-4m2", "property": "lattice thermal conductivity", "of": {"temperature_K": 300}, "method": {"name": "the phonons' Boltzmann equation with three-phonon, four-phonon and isotope scattering, and wave-like tunnelling between branches, on forces from r²SCAN", "program": "The DFT code, phono3py 4.13 and FourPhonon 1.3, with our own scripts for the force constants", "known_error": "In our test of r²SCAN near 300 K on 44 crystals that are bonded in three dimensions, it lay typically 13% above single crystals' measured values and 50% above polycrystals', and one in ten was off by a factor of 2. None of those was a metal or a magnet, or held hydrogen."}, "notes": ["The crystal is taken as perfectly ordered, and any mixing of its elements on one kind of site, as in a solid solution, would usually lower the conductivity, and greatly if their masses differ widely.", "The conductivity is a mean over directions, for the perfect lattice as it is at 0 K, whether or not that survives to this temperature.", "The force constants were fitted to the forces in 138 randomly displaced supercells, with Born charges found by perturbation theory with r²SCAN.", "The strongest bonds set the cubic forces' share, which says little of a loosely held atom.", "The carriers' medians are weighted by the heat that each mode carries, and that of the free path needn't be the product of the other two. These medians follow whichever modes still carry the heat, so more scattering can raise them.", "The carriers' speed along a direction is only its part that way, and the figures that name no direction are of the mean.", "Branches are counted from the lowest at each wavevector.", "The phonons' mesh has 2,890 wavevectors, and a listed mode's share of the heat is that of all its equivalent wavevectors together. The modes nearest Γ also stand for the longer waves that the mesh misses, so their shares, and those of the lowest frequencies, depend on the mesh.", "Tunnelling between branches is in the conductivity, and is left out of the shares of the heat and of the medians.", "The grains' walls are taken to scatter every phonon. The values by axis within one grain include tunnelling.", "Hydrogen's zero-point motion is large, and its effect on the force constants is left out. In our test, r²SCAN gave LiH 1.5 times its measured conductivity, and NaH 3 times a pressed pellet's.", "Wavevectors q are in the reciprocal axes of the conventional cell.", "The values leave out spin–orbit coupling.", "The remaining notes are on the crystal's structure and ground state.", "With spin–orbit coupling a gap in r²SCAN is usually too narrow, so it needn't be nearer the real one than the gap without."], "caution": "The crystal's structure or ground state is in some doubt; see the notes after the results.", "structure": {"cell": {"a": 4.05, "c": 13.44}, "sites": [["La", "4e", 0, 0, 0.3465], ["N", "2c", 0, 0.5, 0.25], ["H", "2d", 0, 0.5, 0.75], ["Te", "2a", 0, 0, 0]], "relaxed_in": "r²SCAN", "starting_structure": "a calculated one from the Alexandria database"}, "values": {"conductivity_W_per_m_K": 5.5, "conductivity_by_axis_W_per_m_K": {"a": 6.9, "b": 6.9, "c": 2.7}, "isotopically_pure_conductivity_W_per_m_K": 5.6, "conductivity_in_100_nm_grains_W_per_m_K": 4.0, "conductivity_by_axis_within_one_100_nm_grain_W_per_m_K": {"a": 5.1, "b": 5.1, "c": 1.8}, "frequency_below_which_heat_is_carried_in_100_nm_grains_cm-1": {"50%": 69, "90%": 132}, "percent_of_heat_by_the_lowest_three_branches_in_100_nm_grains": 66, "lattice_thermal_diffusivity_mm2_per_s": 3.7, "isochoric_heat_capacity_MJ_per_m3_K": 1.47, "heat_carriers": {"median_free_path_nm": 25, "median_speed_km_per_s": 2.1, "median_lifetime_ps": 12, "percent_of_heat_capacity_that_carries_half_the_heat": 3.7}, "heat_carriers_along_the_best_direction": {"median_speed_km_per_s": 1.5, "median_lifetime_ps": 11, "percent_of_heat_capacity_that_carries_half_the_heat": 2.9}, "heat_carriers_along_the_worst_direction": {"median_speed_km_per_s": 1.5, "median_lifetime_ps": 16, "percent_of_heat_capacity_that_carries_half_the_heat": 0.64}, "frequency_below_which_heat_is_carried_cm-1": {"50%": 61, "90%": 119}, "percent_of_heat_by_frequency_cm-1": {"0 to 20": 7, "20 to 40": 18, "40 to 60": 24, "60 to 80": 20, "80 to 100": 15, "100 to 120": 6, "120 to 140": 3, "140 to 160": 2, "160 to 180": 1, "over 180": 4}, "percent_of_heat_by_branch": {"1": 15, "2": 34, "3": 25, "4": 6, "5": 5, "6": 4, "7 to 15": 11}, "modes_that_carry_the_most_heat": [{"branch": 3, "at": "q = (1/17, 0, 0)", "equivalent_wavevectors": 4, "frequency_cm-1": 22, "speed_km_per_s": 4.6, "lifetime_ps": 96, "percent_of_heat": 3.8}, {"branch": 2, "at": "q = (1/17, 0, 1/5)", "equivalent_wavevectors": 8, "frequency_cm-1": 17, "speed_km_per_s": 2.4, "lifetime_ps": 160, "percent_of_heat": 3.1}, {"branch": 2, "at": "q = (1/17, 1/17, 0)", "equivalent_wavevectors": 4, "frequency_cm-1": 20, "speed_km_per_s": 2.9, "lifetime_ps": 160, "percent_of_heat": 2.2}, {"branch": 3, "at": "q = (0, 0, 1/5)", "equivalent_wavevectors": 2, "frequency_cm-1": 19, "speed_km_per_s": 3.9, "lifetime_ps": 88, "percent_of_heat": 1.3}, {"branch": 3, "at": "q = (2/17, 1/17, 1/5)", "equivalent_wavevectors": 16, "frequency_cm-1": 49, "speed_km_per_s": 3.9, "lifetime_ps": 15, "percent_of_heat": 1.1}, {"branch": 3, "at": "q = (2/17, 1/17, 0)", "equivalent_wavevectors": 8, "frequency_cm-1": 46, "speed_km_per_s": 4.1, "lifetime_ps": 24, "percent_of_heat": 1.1}, {"branch": 3, "at": "q = (2/17, 0, 0)", "equivalent_wavevectors": 4, "frequency_cm-1": 44, "speed_km_per_s": 4.3, "lifetime_ps": 39, "percent_of_heat": 1.0}, {"branch": 2, "at": "q = (1/17, 0, 0)", "equivalent_wavevectors": 4, "frequency_cm-1": 11, "speed_km_per_s": 2.2, "lifetime_ps": 100, "percent_of_heat": 1.0}], "heat_capacity_weighted_anharmonic_linewidth_percent_of_frequency": 1.5, "cubic_forces_at_classical_thermal_displacements_percent_of_harmonic": 16, "four_phonon_percent_of_heat_carrying_phonons_scattering": 9, "tunnelling_percent_of_conductivity": 1}, "ground_state": {"method": "r²SCAN", "program": "dft", "energy_above_hull_meV_per_atom": 0, "magnetic_order": "none"}, "notes_on_the_results": {"notes": ["The conductivity would be 13% higher without four-phonon scattering, and 7% lower in the relaxation-time approximation.", "Our own correction for the longest sound waves, which phono3py's mesh samples poorly, gives 6% of the conductivity.", "By the fitted force constants, the lowest optical mode at Γ is 83 cm⁻¹, moving the atoms mostly perpendicular to c, with 65% of its kinetic energy on Te and 35% on La; and the lowest mode of the waves that double the cell, at the zone-boundary point q = (0, 0, 1), is 39 cm⁻¹, moving the atoms mostly perpendicular to c, with 94% of its kinetic energy on La. Under 40 cm⁻¹ the fit can be off by tens of cm⁻¹, and can hide a weak instability. A mode can be low because its atoms are heavy, so these shares needn't show which atom is held most loosely.", "A separate calculation of its harmonic spectrum, by frozen waves, found no imaginary mode at its own wavevectors.", "The remaining notes are on the crystal's structure and ground state.", "Without spin–orbit coupling, a narrow gap in r²SCAN of a compound of Sb, Te, Hg or Tl can be too wide as well as too narrow."]}, "run_times": {"this_property": ["Drawing of randomly displaced supercells: 1 s on 4 vCPUs (AMD EPYC).", "r²SCAN single point, 138 runs: from 15 s (20 atoms, 12 k-points) to 61 s (30 atoms, 12 k-points) on 4 vCPUs (Intel Xeon), summing to 75 min.", "r²SCAN single point, 4 runs (30 atoms): from 19 s (3×3×3 k-mesh) to 42 s (36 k-points) on 16 vCPUs (Intel Xeon), summing to 2.0 min.", "r²SCAN DFPT permittivity and Born charges with their ground state (5 atoms, 243 k-points, further k-points of its own for the field's response): 81 s on 4 vCPUs (Intel Xeon).", "phono3py and FourPhonon, phonon Boltzmann transport with three-phonon scattering and randomly sampled four-phonon processes, after a fit of force constants to given forces (5 atoms, 2,890 three-phonon q-points): 2.3 min on 16 vCPUs (AMD EPYC).", "Together these used 6.3 vCPU-hours."]}}